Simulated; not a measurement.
{"formula": "Ta7Fe6", "space_group": "R-3m", "property": "surface energy and work function", "of": {"face": "(0 1 -1 2)", "terminations": ["Ta, with Ta at 0.39 Å and Fe at 0.75 Å beneath it as cut", "Ta, with Fe at 0.36 Å beneath it as cut"]}, "method": {"name": "r²SCAN on a slab", "program": "dft", "known_error": "In our r²SCAN tests on four faces of Fe and Ni, work functions were 0.25 to 1.0 eV too low, and Fe's mean surface energy matched measurement; other magnets' are untested."}, "notes": ["The slab was started in the crystal's magnetic order, and no other was tried at the face.", "The surface stress is rough: in our test on one face of a metal, it went from 0.8 to 1.9 N/m with the mesh and the thickness.", "The moments are sizes, for each element's outermost atoms, however deep those lie. Each is within a sphere whose radius is about 0.4 of its atom's shortest bond, so a change in that bond at the face changes the value by that alone.", "The cut breaks 27.5 Ta–Fe (2.58 to 2.99 Å), 25.4 Ta–Ta (2.61 to 3.13 Å) and 8.5 Fe–Fe (2.50 Å) bonds per nm², for the two new faces together.", "The slab's two sides differ, so its energy and stress are their means, and any pair of numbers is in the order of the terminations.", "The slab is bare and stoichiometric. A learned potential (PET-OMat) chose its cut and starting positions, from which r²SCAN relaxed it, with its middle held. A reconstruction may have been missed, and no other thickness was tried.", "The values leave out spin–orbit coupling.", "The remaining notes are on the crystal's structure and ground state.", "r²SCAN can give a metal moments that are too large, or that the real one lacks, and can choose the wrong order."], "values": {"mean_surface_energy_J_per_m2": 3.04, "work_function_eV": [3.74, 4.26], "mean_tensile_surface_stress_averaged_over_directions_N_per_m": 3.2, "outer_atoms_move_out_from_slab_middle_A": [{"Ta": -0.03}, {"Ta": -0.29}], "moment_within_spheres_of_topmost_atoms_μB": [{"Fe": 2.35}, {"Fe": 2.93}], "their_moment_within_spheres_in_the_crystal_μB": [{"Fe": 2.29}, {"Fe": 2.29}]}, "structure": {"cell": {"a": 4.928, "c": 27.499}, "sites": [["Ta", "3a", 0, 0, 0], ["Ta", "6c", 0, 0, 0.1667], ["Ta", "6c", 0, 0, 0.3491], ["Ta", "6c", 0, 0, 0.4526], ["Fe", "18h", 0.1642, 0.8358, 0.7443]], "relaxed_in": "r²SCAN", "starting_structure": "a calculated one from the Materials Project", "slab": {"atoms": 39, "thickness_A": 12.2, "surface_cell": {"a": 4.93, "b": 9.6, "gamma": 90.0}}}, "ground_state": {"method": "r²SCAN", "program": "dft", "energy_above_hull_meV_per_atom": 0, "magnetic_order": "antiferromagnetic"}, "notes_on_the_results": {"notes": ["Another cut of this face gives 3.04 J/m²."]}, "run_times": {"this_property": ["The learned potential PET-OMat, first guess at the structure, which DFT may not use (13 atoms): 8 s on 4 vCPUs (AMD EPYC).", "The learned potential PET-OMat, screening and relaxations of candidate slabs, 3 runs (at most 96 atoms): from 69 s (1 face) to 2.6 min (13 faces) on 16 vCPUs (Intel Xeon), summing to 5.1 min.", "r²SCAN relaxation in a fixed cell, 5 runs (spin-polarised, cell with vacuum): from 96 s (26 atoms, 64 k-points, 6 steps) to 14 min (78 atoms, 16 k-points, 8 steps) on 16 vCPUs (AMD EPYC), summing to 34 min.", "r²SCAN single point, 10 runs (spin-polarised): from 86 s (13 atoms, 968 k-points) to 12 min (78 atoms, 36 k-points, cell with vacuum) on 16 vCPUs (AMD EPYC), summing to 44 min.", "Together these used 22 vCPU-hours.", "These runs were for 5 cuts of its faces together."]}}